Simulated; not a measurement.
{"property": "how strain changes a point defect's energies", "host": "B20 CoSi", "formula": "CoSi", "defect": "Ti on a site of Co", "symbol": "Ti_Co", "method": "Plane-wave PAW DFT, in a supercell of 128 sites with 4×4×4 k-points, Methfessel–Paxton smearing of 0.2 eV and the defect's own symmetry, at 0 K and without vibrations, dispersion or spin–orbit coupling. It started on that site and was rattled and relaxed, and no other site was searched. PBEsol relaxed the atoms to 0.005 eV/Å without strain, and to 0.01 at each strain of the series. r²SCAN and RPBE each moved the atoms again, without strain. Each method has its own lattice and elastic constants, and its cutoff's middle is 390 eV in PBEsol, 570 eV in r²SCAN and 390 eV in RPBE. Each relaxed cell was searched for lower electronic states of that symmetry. A strained one starts from the unstrained structure and magnetic order, so another form may come lower under strain. Dipoles come from the stress less the perfect supercell's, averaged over the defect's own symmetry.", "known_error": "On about 4×4×4 k-points the main method (PBEsol, or RPBE in Fe, Co and Ni) missed 63 measured volumes of solutes and vacancies in elemental metals by just over 25% of their mean size on average, with every clear sign right, which narrowly fails a mark that was set beforehand. It was worst in iron and for both vacancies that were checked, whose contractions came out about twice the measured ones. No compound was checked. The series' departures from straight lines depend on the k-mesh, and are unsure.", "definitions": "Strain and stress are positive in tension. The conventional cell's a lies along x and its b in the plane of x and y, and tensors are listed as xx, yy, zz, yz, xz and xy. The elastic dipole is minus the formation energy's slope in the strain, with the atoms' chemical potentials fixed. The relaxation volume is that energy's slope in the pressure, where 1 Å³ is 6.24 meV/GPa. It's the crystal's change of volume at a fixed number of sites. An atom's listed neighbours are only its nearest, and may leave out bonds that are over about a tenth longer. Under biaxial strain the crystal is a film on the named plane with a free face, and under uniaxial stress a bar along the named direction with free sides, both by linear elasticity.", "notes": [], "host_crystal": {"space_group": "P2_13", "a_b_c_Å": {"PBEsol": [4.385, 4.385, 4.385], "r²SCAN": [4.382, 4.382, 4.382], "RPBE": [4.458, 4.458, 4.458]}, "volume_per_atom_Å3": {"PBEsol": 10.54, "r²SCAN": 10.52, "RPBE": 11.08}, "bulk_modulus_GPa": {"PBEsol": 241, "r²SCAN": 246, "RPBE": 208}, "elastic_constants_in_PBEsol_GPa": {"C11": 406, "C12": 159, "C44": 131}}, "structure_in_PBEsol": {"point_group_within_0.04_Å": "3", "in_words": "One Ti has 7 Si at 2.37 to 2.56 Å and 3 Co at 2.62 Å, and lies on a site of Co, which in the perfect crystal has 7 neighbours at a mean 2.35 Å.", "nearest_atoms_Å": ["Ti 0.00 0.00 0.00", "Si -1.37 -1.37 -1.37", "Si 0.06 0.91 -2.28", "Si 0.91 -2.28 0.06", "Si -2.28 0.06 0.91", "Si 2.37 0.10 0.95", "Si 0.10 0.95 2.37", "Si 0.95 2.37 0.10", "Co 2.13 0.93 -1.23", "Co 0.93 -1.23 2.13", "Co -1.23 2.13 0.93"]}, "change_in_the_cell's_moment_μB": {"PBEsol": 0.0, "r²SCAN": 2.9, "RPBE": 0.0}, "guest's_moment_μB": {"PBEsol": 0.0, "r²SCAN": 0.6, "RPBE": 0.0}, "Bader_charges_and_volumes_in_PBEsol": "Ti +1.12 e and 8.9 Å³; the perfect host's Co -0.54 e and 11.1 Å³; the perfect host's Si +0.54 e and 10.0 Å³", "elastic_dipole_eV": {"PBEsol": [14.1, 14.1, 14.1, 2.0, 2.0, 2.0], "r²SCAN": [16.0, 16.0, 16.0, 2.0, 2.0, 2.0], "RPBE": [13.1, 13.1, 13.1, 1.8, 1.8, 1.8]}, "relaxation_volume_Å3": {"PBEsol": 9.4, "r²SCAN": 10.4, "RPBE": 10.1}, "slopes_of_the_formation_energy": {"meV_per_%_of_biaxial_strain": {"(0 0 1)": {"PBEsol": -172, "r²SCAN": -197, "RPBE": -158}}, "meV_per_%_of_strain_under_uniaxial_stress": {"[1 0 0]": {"PBEsol": -62, "r²SCAN": -71, "RPBE": -57}}}, "agreement_of_the_methods": "Each of the defect's volumes and slopes has 3 methods. Of the 3 that aren't close to zero, they agree on every sign, and their range is a median 20% of the largest size.", "series_in_PBEsol": {"hydrostatic_pressure": {"volume_change_%": [-1.5, 0.0, 1.5], "pressure_GPa": [3.76, 0.0, -3.48], "defect": {"change_in_formation_energy_meV": [215, 0, -209], "mean_distance_from_Ti_to_its_7_nearest_Si_Å": [2.474, 2.489, 2.503]}}, "biaxial_strain_on_(0 0 1)": {"strain_%": [-2.0, -1.0, 0.0, 1.0, 2.0], "stress_GPa": [-9.63, -4.6, 0.0, 4.21, 8.05], "volume_change_per_unit_strain": 1.22, "defect": {"change_in_formation_energy_meV": [356, 175, 0, -168, -328], "mean_distance_from_Ti_to_its_7_nearest_Si_Å": [2.465, 2.477, 2.489, 2.501, 2.512]}}, "uniaxial_stress_along_[1 0 0]": {"strain_%": [-1.0, 0.0, 1.0], "stress_GPa": [-3.31, 0.0, 3.02], "volume_change_per_unit_strain": 0.44, "defect": {"change_in_formation_energy_meV": [63, 0, -60], "mean_distance_from_Ti_to_its_7_nearest_Si_Å": [2.485, 2.489, 2.493]}}}, "run_times": ["PBEsol relaxation, in the DFT code (128 atoms): 33 s on 32 vCPUs (AMD EPYC).", "PBEsol relaxation and search for lower states of the perfect supercell, in the DFT code (128 atoms): 75 s on 32 vCPUs (AMD EPYC).", "PBEsol relaxation and search for lower states, in the DFT code (128 atoms): 347 s on 32 vCPUs (AMD EPYC).", "PBEsol relaxations and searches for lower states under strain of the perfect supercell, in the DFT code, 3 runs (128 atoms): 165 to 366 s each on 32 vCPUs (AMD EPYC).", "PBEsol relaxations and searches for lower states under strain, in the DFT code, 3 runs (128 atoms): 662 to 2,102 s each on 32 vCPUs (AMD EPYC).", "r²SCAN relaxation and search for lower states of the perfect supercell, in the DFT code (128 atoms): 139 s on 32 vCPUs (AMD EPYC).", "r²SCAN relaxation and search for lower states, in the DFT code (128 atoms): 1,136 s on 32 vCPUs (AMD EPYC).", "RPBE relaxation and search for lower states of the perfect supercell, in the DFT code (128 atoms): 73 s on 32 vCPUs (AMD EPYC).", "RPBE relaxation and search for lower states, in the DFT code (128 atoms): 309 s on 32 vCPUs (AMD EPYC)."]}